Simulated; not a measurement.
{"material": "amorphous Co₆₆P₂₄B₁₀", "nominal_atomic_percent": {"B": 10.0, "Co": 66.0, "P": 24.0}, "how_its_cells_were_made": "The learned potential PET-OMat-S 1.0 cooled 4 melts of about 100 atoms (starting temperature 2500 to 2600 K) at 69 to 72 K/ps, with its pressure corrected to DFT's, to 45% of their starting temperature, and then to 300 K in a few ps. VASP, in r²SCAN at one k-point, with collinear spin from a ferromagnetic start, then relaxed each glass's atoms and volume at 0 K. So fast a quench leaves more disorder than a real glass has, and the composition may really crystallise or unmix.", "cell": "Number 3 of 4. One cell's values scatter about the glass's.", "atoms_in_the_cell": {"B": 10, "Co": 66, "P": 24}, "structure": {"method": "A learned potential's quench, relaxed in r²SCAN by VASP.", "cubic_cell_side_angstrom": 10.131, "positions_angstrom": {"B": [[2.01, 8.86, 7.97], [8.88, 1.83, 6.72], [2.7, 1.72, 5.93], [8.77, 7.21, 5.25], [3.95, 0.68, 6.61], [3.04, 9.53, 3.08], [3.47, 5.48, 7.15], [4.67, 4.33, 7.56], [5.83, 3.02, 7.77], [2.52, 6.23, 1.03]], "Co": [[6.96, 1.93, 6.17], [6.3, 3.81, 4.37], [2.63, 3.58, 6.96], [1.44, 10.12, 1.87], [4.67, 6.11, 1.11], [0.79, 6.02, 2.29], [1.47, 5.55, 7.66], [8.85, 1.17, 4.62], [2.22, 9.75, 6.17], [8.99, 7.59, 3.15], [1.42, 8.22, 3.26], [8.59, 8.11, 7.07], [9.95, 2.91, 10.04], [4.56, 2.79, 2.79], [9.14, 9.31, 1.23], [5.63, 9.92, 5.94], [2.2, 9.79, 9.78], [2.58, 5.46, 5.34], [0.88, 5.22, 10.12], [5.84, 9.79, 3.47], [5.85, 2.02, 0.37], [5.1, 5.77, 5.62], [3.77, 0.8, 4.43], [4.62, 2.6, 6.14], [2.55, 3.08, 4.41], [9.21, 6.91, 0.61], [2.23, 7.35, 9.32], [2.39, 1.3, 7.96], [6.72, 8.08, 1.94], [4.07, 0.39, 1.61], [6.72, 6.89, 9.95], [6.04, 4.43, 9.3], [8.7, 3.53, 5.67], [8.04, 5.54, 4.28], [5.52, 1.12, 7.99], [6.8, 7.84, 4.89], [9.63, 1.74, 2.25], [9.08, 5.69, 6.7], [3.85, 8.48, 4.68], [10.04, 8.82, 5.14], [3.18, 8.19, 1.31], [7.6, 0.21, 7.88], [0.69, 1.98, 6.09], [5.99, 9.6, 9.89], [6.43, 4.2, 1.8], [6.72, 4.53, 6.74], [1.27, 0.84, 4.16], [10.12, 8.75, 9.07], [4.02, 9.3, 8.04], [5.76, 6.1, 3.32], [8.14, 1.13, 0.09], [5.11, 6.38, 8.04], [0.28, 3.89, 3.77], [8.58, 5.06, 9.21], [9.86, 1.13, 8.28], [7.8, 2.7, 8.31], [6.95, 1.92, 2.61], [2.79, 4.38, 1.89], [4.05, 2.88, 8.97], [8.95, 4.49, 1.68], [3.06, 7.38, 6.91], [2.2, 2.05, 0.56], [10.09, 3.57, 7.72], [3.31, 5.15, 9.39], [3.16, 6.48, 3.16], [0.3, 6.29, 4.63]], "P": [[0.76, 4.39, 5.82], [7.05, 0.02, 1.61], [1.82, 3.46, 8.97], [4.65, 7.8, 9.72], [10.03, 6.66, 8.5], [0.98, 8.01, 0.97], [7.91, 8.6, 9.26], [8.35, 3.23, 3.54], [7.82, 9.69, 5.71], [0.28, 9.62, 7.09], [7.59, 6.13, 2.01], [0.83, 3.62, 1.7], [7.75, 3.31, 0.29], [1.88, 7.59, 5.23], [5.14, 7.9, 6.47], [0.26, 0.76, 0.2], [4.09, 0.79, 9.62], [4.53, 3.81, 0.75], [9.75, 9.8, 3.24], [7.31, 6.4, 7.9], [4.09, 4.65, 3.92], [5.76, 1.64, 4.38], [4.74, 8.0, 2.77], [2.66, 1.7, 2.69]]}}, "density": {"method": "The volume that VASP's r²SCAN gave after the learned potential's quench.", "known_error": "Against 31 measured amorphous metals it was 3% high on average, and its root-mean-square error in a change was 9%.", "g_per_cm3": 7.57}}